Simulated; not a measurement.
{"material": "In₀.₃₇₅Al₀.₆₂₅P/Cd₀.₅₆₂₅Mg₀.₄₃₇₅S on Al₀.₉₃₇₅Ga₀.₀₆₂₅As(110)", "family": "junctions between semiconductors of different families", "design": {"substrate": "Al0.9375Ga0.0625As", "face": "110", "first": "In0.375Al0.625P", "second": "Cd0.5625Mg0.4375S"}, "junction": "In₀.₃₇₅Al₀.₆₂₅P/Cd₀.₅₆₂₅Mg₀.₄₃₇₅S on Al₀.₉₃₇₅Ga₀.₀₆₂₅As(110)", "substrate": "Al0.9375Ga0.0625As", "face": "110", "method": "VASP. Each layer is strained to the substrate's lattice and relaxed in r²SCAN+rVV10. Its band edges are HSE06's, plus the shift that spin–orbit coupling gives the valence edge in r²SCAN. A superlattice of the two, relaxed in r²SCAN, lines them up. An alloy's conduction edge is the centre of its lowest unfolded valley. Its valence edge comes from the centre of its cell's three top levels, split again by the standard three-band formula, with its parents' calculated splitting under this strain and the cell's own strength of spin–orbit coupling.", "check_against_measurements": {"summary": "Against 14 measured junctions between families, the barrier for holes missed by 0.38 eV on average and by up to 0.75. Ten have germanium or its tin alloy as one side, six of them from one laboratory, and all ten steps came out too large in size. Only two join a III–V to a II–VI, and both came out about 0.2 eV too small. The other two, with silicon and copper chloride, came out 0.6 eV too small, and silicon-rich layers were left out of these rules after that was seen. Ten were measured on (001), where the offset depends on the interface's make-up, and all were calculated on (110). Barriers for electrons missed by 0.34 on average, their changes were no better than predicting none, and the gaps weren't scored.", "properties": {"barrier for holes": {"bar": "missed, with values 0.38 eV off on average against a bar of 0.34, though its error in a change is 0.17 where predicting no change has 0.49", "least_change_taken_as_resolved": "0.65 eV"}}, "failed": {"barrier for electrons": "an error in a change of 0.34 eV, against a bar of 0.17 and 0.33 for predicting no change"}}, "limits": "The atoms are at rest and the interfaces abrupt. Each layer is taken as coherent and uniform, whether or not it could be grown so. This method's gaps are mostly too small, by up to about 0.3 eV in cubic III–V compounds, 0.5 in cubic II–VI ones and 0.9 in ZnO, so it can close a narrow gap that is really open. Real interfaces between families mix and dope each other, which is left out. Against the centre of the top levels in cells of 256 atoms, in r²SCAN without spin–orbit coupling, an alloy's valence edge was mostly within 0.04 eV, but up to 0.12 too low in alloys of very unlike anions, whose highest, partly localised level lay up to 0.18 above it. The small cell also mixes the valleys, so the conduction edge can lie 0.3 eV above the cell's lowest level, and is then uncertain by about 0.1.", "definition": "A barrier is the step in energy that a carrier meets in passing from the first layer into the second, as the mean of the superlattice's two interfaces. For electrons it is the second layer's conduction edge less the first's, and for holes the first layer's valence edge less the second's.", "barriers_eV": {"HSE06": {"electrons": -0.36, "holes": 1.143}, "HSE06 with spin–orbit coupling": {"electrons": -0.36, "holes": 1.147}}, "alignment_as_calculated": "of type II, with electrons in the second layer and holes in the first, whose edges lie 1.82 eV apart, though its smaller barrier is near enough to zero for the method's error to change the type", "first_layer": {"material": "In0.375Al0.625P", "cell": "one special quasirandom structure of 32 atoms", "unstrained_a_by_Vegards_law_A": 5.622, "mean_strain_in_plane_percent": 0.76, "strain_along_growth_axis_percent": -0.71, "mean_tensile_stress_in_plane_GPa": 1.5, "mean_bond_lengths_A": {"Al–P": 2.388, "In–P": 2.535}, "band_gap_eV": {"HSE06": 2.191, "HSE06 with spin–orbit coupling": 2.181}, "HSE06_valleys_above_conduction_edge_eV": {"X": [0.04, 0.04, 0.0], "Δ": [0.16, 0.16, 0.11], "Γ": [0.59], "L": [0.6, 0.6, 0.72, 0.74]}, "splitting_of_top_two_valence_bands_from_its_parents_under_this_strain_eV": 0.071, "small_cells_own_highest_level_above_the_valence_edge_eV": 0.084, "structure_before_relaxing": {"cell_A": [[8.012, 0.0, 0.0], [0.0, 11.33, 0.0], [0.0, 0.0, 7.914]], "symbols": ["In", "P", "In", "P", "Al", "P", "In", "P", "In", "P", "Al", "P", "In", "P", "Al", "P", "Al", "P", "Al", "P", "Al", "P", "Al", "P", "In", "P", "Al", "P", "Al", "P", "Al", "P"], "positions_A": [[0.0, 0.0, 0.989], [0.0, 1.416, 2.968], [2.003, 2.832, 2.968], [2.003, 4.249, 0.989], [0.0, 0.0, 4.947], [0.0, 1.416, 6.925], [2.003, 2.832, 6.925], [2.003, 4.249, 4.947], [0.0, 5.665, 0.989], [0.0, 7.081, 2.968], [2.003, 8.498, 2.968], [2.003, 9.914, 0.989], [0.0, 5.665, 4.947], [0.0, 7.081, 6.925], [2.003, 8.498, 6.925], [2.003, 9.914, 4.947], [4.006, 0.0, 0.989], [4.006, 1.416, 2.968], [6.009, 2.832, 2.968], [6.009, 4.249, 0.989], [4.006, 0.0, 4.947], [4.006, 1.416, 6.925], [6.009, 2.832, 6.925], [6.009, 4.249, 4.947], [4.006, 5.665, 0.989], [4.006, 7.081, 2.968], [6.009, 8.498, 2.968], [6.009, 9.914, 0.989], [4.006, 5.665, 4.947], [4.006, 7.081, 6.925], [6.009, 8.498, 6.925], [6.009, 9.914, 4.947]]}, "structure_after_relaxing": {"cell_A": [[8.012, 0.0, 0.0], [0.0, 11.33, 0.0], [0.0, 0.0, 7.894]], "symbols": ["In", "P", "In", "P", "Al", "P", "In", "P", "In", "P", "Al", "P", "In", "P", "Al", "P", "Al", "P", "Al", "P", "Al", "P", "Al", "P", "In", "P", "Al", "P", "Al", "P", "Al", "P"], "positions_A": [[-0.03, -0.061, 0.987], [-0.098, 1.395, 3.069], [2.037, 2.767, 2.997], [1.998, 4.256, 0.987], [-0.031, -0.048, 4.934], [-0.098, 1.395, 6.799], [2.037, 2.767, 6.871], [2.107, 4.371, 4.934], [-0.046, 5.711, 0.987], [-0.007, 7.293, 2.961], [2.037, 8.549, 2.992], [2.113, 9.858, 0.987], [-0.042, 5.71, 4.934], [-0.007, 7.293, 6.907], [2.037, 8.549, 6.876], [2.005, 9.967, 4.934], [4.037, -0.063, 0.987], [4.107, 1.284, 2.961], [5.976, 2.772, 2.991], [6.004, 4.075, 0.987], [4.038, -0.056, 4.934], [4.107, 1.284, 6.907], [5.976, 2.772, 6.877], [5.892, 4.19, 4.934], [4.045, 5.709, 0.987], [4.021, 7.179, 3.069], [5.981, 8.54, 2.992], [5.896, 9.809, 0.987], [4.037, 5.712, 4.934], [4.021, 7.179, 6.799], [5.981, 8.54, 6.876], [6.01, 9.92, 4.934]]}}, "second_layer": {"material": "Cd0.5625Mg0.4375S", "cell": "one special quasirandom structure of 32 atoms", "unstrained_a_by_Vegards_law_A": 5.768, "mean_strain_in_plane_percent": -1.79, "strain_along_growth_axis_percent": 1.83, "mean_tensile_stress_in_plane_GPa": -1.6, "mean_bond_lengths_A": {"Cd–S": 2.525, "Mg–S": 2.434}, "band_gap_eV": {"HSE06": 2.975, "HSE06 with spin–orbit coupling": 2.969}, "HSE06_valleys_above_conduction_edge_eV": {"Γ": [0.0], "X": [1.53, 1.53, 1.4], "Δ": [1.68, 1.68, 1.56], "L": [1.86, 1.86, 1.65, 1.66]}, "splitting_of_top_two_valence_bands_from_its_parents_under_this_strain_eV": 0.058, "small_cells_own_highest_level_above_the_valence_edge_eV": 0.006, "structure_before_relaxing": {"cell_A": [[8.012, 0.0, 0.0], [0.0, 11.33, 0.0], [0.0, 0.0, 8.246]], "symbols": ["Cd", "S", "Cd", "S", "Cd", "S", "Mg", "S", "Cd", "S", "Cd", "S", "Cd", "S", "Cd", "S", "Cd", "S", "Mg", "S", "Mg", "S", "Mg", "S", "Mg", "S", "Cd", "S", "Mg", "S", "Mg", "S"], "positions_A": [[0.0, 0.0, 1.031], [0.0, 1.416, 3.092], [2.003, 2.832, 3.092], [2.003, 4.249, 1.031], [0.0, 0.0, 5.154], [0.0, 1.416, 7.215], [2.003, 2.832, 7.215], [2.003, 4.249, 5.154], [0.0, 5.665, 1.031], [0.0, 7.081, 3.092], [2.003, 8.498, 3.092], [2.003, 9.914, 1.031], [0.0, 5.665, 5.154], [0.0, 7.081, 7.215], [2.003, 8.498, 7.215], [2.003, 9.914, 5.154], [4.006, 0.0, 1.031], [4.006, 1.416, 3.092], [6.009, 2.832, 3.092], [6.009, 4.249, 1.031], [4.006, 0.0, 5.154], [4.006, 1.416, 7.215], [6.009, 2.832, 7.215], [6.009, 4.249, 5.154], [4.006, 5.665, 1.031], [4.006, 7.081, 3.092], [6.009, 8.498, 3.092], [6.009, 9.914, 1.031], [4.006, 5.665, 5.154], [4.006, 7.081, 7.215], [6.009, 8.498, 7.215], [6.009, 9.914, 5.154]]}, "structure_after_relaxing": {"cell_A": [[8.012, 0.0, 0.0], [0.0, 11.33, 0.0], [0.0, 0.0, 8.307]], "symbols": ["Cd", "S", "Cd", "S", "Cd", "S", "Mg", "S", "Cd", "S", "Cd", "S", "Cd", "S", "Cd", "S", "Cd", "S", "Mg", "S", "Mg", "S", "Mg", "S", "Mg", "S", "Cd", "S", "Mg", "S", "Mg", "S"], "positions_A": [[-0.011, 0.06, 1.017], [-0.045, 1.461, 3.118], [2.044, 2.88, 3.124], [2.063, 4.224, 0.977], [-0.029, 0.048, 5.217], [-0.002, 1.534, 7.269], [2.03, 2.86, 7.268], [2.06, 4.236, 5.262], [-0.03, 5.641, 1.014], [-0.001, 7.038, 3.117], [2.041, 8.508, 3.126], [2.021, 9.906, 1.031], [-0.031, 5.64, 5.213], [-0.066, 7.11, 7.263], [2.046, 8.485, 7.252], [2.057, 9.956, 5.193], [4.037, 0.084, 1.01], [4.087, 1.391, 3.168], [6.005, 2.876, 3.118], [5.931, 4.158, 1.038], [4.011, 0.053, 5.194], [4.007, 1.452, 7.194], [5.98, 2.868, 7.267], [5.936, 4.164, 5.192], [4.013, 5.661, 1.035], [4.014, 6.93, 3.118], [5.98, 8.529, 3.137], [6.008, 9.843, 0.98], [4.015, 5.66, 5.198], [4.073, 6.973, 7.268], [5.963, 8.498, 7.266], [5.932, 9.896, 5.266]]}}, "superlattice_before_relaxing": {"cell_A": [[8.012, 0.0, 0.0], [0.0, 11.33, 0.0], [0.0, 0.0, 32.402]], "symbols": ["In", "P", "In", "P", "Al", "P", "In", "P", "In", "P", "Al", "P", "In", "P", "Al", "P", "Al", "P", "Al", "P", "Al", "P", "Al", "P", "In", "P", "Al", "P", "Al", "P", "Al", "P", "In", "P", "In", "P", "Al", "P", "In", "P", "In", "P", "Al", "P", "In", "P", "Al", "P", "Al", "P", "Al", "P", "Al", "P", "Al", "P", "In", "P", "Al", "P", "Al", "P", "Al", "P", "Cd", "S", "Cd", "S", "Cd", "S", "Mg", "S", "Cd", "S", "Cd", "S", "Cd", "S", "Cd", "S", "Cd", "S", "Mg", "S", "Mg", "S", "Mg", "S", "Mg", "S", "Cd", "S", "Mg", "S", "Mg", "S", "Cd", "S", "Cd", "S", "Cd", "S", "Mg", "S", "Cd", "S", "Cd", "S", "Cd", "S", "Cd", "S", "Cd", "S", "Mg", "S", "Mg", "S", "Mg", "S", "Mg", "S", "Cd", "S", "Mg", "S", "Mg", "S"], "positions_A": [[7.981, 11.269, 0.987], [7.913, 1.395, 3.069], [2.037, 2.767, 2.997], [1.998, 4.256, 0.987], [7.981, 11.282, 4.934], [7.913, 1.395, 6.799], [2.037, 2.767, 6.871], [2.107, 4.371, 4.934], [7.966, 5.711, 0.987], [8.004, 7.293, 2.961], [2.037, 8.549, 2.992], [2.113, 9.858, 0.987], [7.969, 5.71, 4.934], [8.004, 7.293, 6.907], [2.037, 8.549, 6.876], [2.005, 9.967, 4.934], [4.037, 11.267, 0.987], [4.107, 1.284, 2.961], [5.976, 2.772, 2.991], [6.004, 4.075, 0.987], [4.038, 11.274, 4.934], [4.107, 1.284, 6.907], [5.976, 2.772, 6.877], [5.892, 4.19, 4.934], [4.045, 5.709, 0.987], [4.021, 7.179, 3.069], [5.981, 8.54, 2.992], [5.896, 9.809, 0.987], [4.037, 5.712, 4.934], [4.021, 7.179, 6.799], [5.981, 8.54, 6.876], [6.01, 9.92, 4.934], [7.981, 11.269, 8.881], [7.913, 1.395, 10.963], [2.037, 2.767, 10.891], [1.998, 4.256, 8.881], [7.981, 11.282, 12.828], [7.913, 1.395, 14.693], [2.037, 2.767, 14.765], [2.107, 4.371, 12.828], [7.966, 5.711, 8.881], [8.004, 7.293, 10.855], [2.037, 8.549, 10.886], [2.113, 9.858, 8.881], [7.969, 5.71, 12.828], [8.004, 7.293, 14.801], [2.037, 8.549, 14.77], [2.005, 9.967, 12.828], [4.037, 11.267, 8.881], [4.107, 1.284, 10.855], [5.976, 2.772, 10.885], [6.004, 4.075, 8.881], [4.038, 11.274, 12.828], [4.107, 1.284, 14.801], [5.976, 2.772, 14.771], [5.892, 4.19, 12.828], [4.045, 5.709, 8.881], [4.021, 7.179, 10.963], [5.981, 8.54, 10.886], [5.896, 9.809, 8.881], [4.037, 5.712, 12.828], [4.021, 7.179, 14.693], [5.981, 8.54, 14.77], [6.01, 9.92, 12.828], [8.001, 0.06, 16.806], [7.967, 1.461, 18.907], [2.044, 2.88, 18.913], [2.063, 4.224, 16.765], [7.982, 0.048, 21.005], [8.009, 1.534, 23.058], [2.03, 2.86, 23.056], [2.06, 4.236, 21.05], [7.982, 5.641, 16.802], [8.011, 7.038, 18.906], [2.041, 8.508, 18.914], [2.021, 9.906, 16.82], [7.981, 5.64, 21.002], [7.946, 7.11, 23.052], [2.046, 8.485, 23.041], [2.057, 9.956, 20.981], [4.037, 0.084, 16.799], [4.087, 1.391, 18.956], [6.005, 2.876, 18.906], [5.931, 4.158, 16.826], [4.011, 0.053, 20.983], [4.007, 1.452, 22.982], [5.98, 2.868, 23.055], [5.936, 4.164, 20.981], [4.013, 5.661, 16.823], [4.014, 6.93, 18.906], [5.98, 8.529, 18.926], [6.008, 9.843, 16.768], [4.015, 5.66, 20.986], [4.073, 6.973, 23.057], [5.963, 8.498, 23.054], [5.932, 9.896, 21.055], [8.001, 0.06, 25.113], [7.967, 1.461, 27.213], [2.044, 2.88, 27.219], [2.063, 4.224, 25.072], [7.982, 0.048, 29.312], [8.009, 1.534, 31.365], [2.03, 2.86, 31.363], [2.06, 4.236, 29.357], [7.982, 5.641, 25.109], [8.011, 7.038, 27.212], [2.041, 8.508, 27.221], [2.021, 9.906, 25.127], [7.981, 5.64, 29.309], [7.946, 7.11, 31.359], [2.046, 8.485, 31.347], [2.057, 9.956, 29.288], [4.037, 0.084, 25.105], [4.087, 1.391, 27.263], [6.005, 2.876, 27.213], [5.931, 4.158, 25.133], [4.011, 0.053, 29.289], [4.007, 1.452, 31.289], [5.98, 2.868, 31.362], [5.936, 4.164, 29.287], [4.013, 5.661, 25.13], [4.014, 6.93, 27.213], [5.98, 8.529, 27.233], [6.008, 9.843, 25.075], [4.015, 5.66, 29.293], [4.073, 6.973, 31.364], [5.963, 8.498, 31.361], [5.932, 9.896, 29.362]]}, "superlattice_after_relaxing": {"cell_A": [[8.012, 0.0, 0.0], [0.0, 11.33, 0.0], [0.0, 0.0, 32.402]], "symbols": ["In", "P", "In", "P", "Al", "P", "In", "P", "In", "P", "Al", "P", "In", "P", "Al", "P", "Al", "P", "Al", "P", "Al", "P", "Al", "P", "In", "P", "Al", "P", "Al", "P", "Al", "P", "In", "P", "In", "P", "Al", "P", "In", "P", "In", "P", "Al", "P", "In", "P", "Al", "P", "Al", "P", "Al", "P", "Al", "P", "Al", "P", "In", "P", "Al", "P", "Al", "P", "Al", "P", "Cd", "S", "Cd", "S", "Cd", "S", "Mg", "S", "Cd", "S", "Cd", "S", "Cd", "S", "Cd", "S", "Cd", "S", "Mg", "S", "Mg", "S", "Mg", "S", "Mg", "S", "Cd", "S", "Mg", "S", "Mg", "S", "Cd", "S", "Cd", "S", "Cd", "S", "Mg", "S", "Cd", "S", "Cd", "S", "Cd", "S", "Cd", "S", "Cd", "S", "Mg", "S", "Mg", "S", "Mg", "S", "Mg", "S", "Cd", "S", "Mg", "S", "Mg", "S"], "positions_A": [[7.962, 11.319, 1.115], [7.914, 1.545, 3.107], [2.041, 2.914, 2.944], [2.002, 4.273, 0.833], [7.979, 11.408, 4.959], [7.91, 1.525, 6.818], [2.036, 2.899, 6.863], [2.105, 4.498, 4.912], [7.991, 5.712, 1.064], [8.008, 7.421, 2.928], [2.036, 8.677, 3.05], [2.117, 10.014, 1.11], [7.968, 5.844, 4.927], [8.004, 7.417, 6.909], [2.034, 8.674, 6.912], [2.002, 10.092, 4.983], [4.046, 11.359, 1.058], [4.111, 1.426, 2.983], [5.973, 2.914, 3.051], [6.009, 4.169, 1.061], [4.037, 11.396, 4.941], [4.107, 1.413, 6.905], [5.974, 2.902, 6.906], [5.89, 4.329, 4.984], [4.025, 5.702, 1.09], [4.014, 7.304, 3.067], [5.976, 8.677, 2.988], [5.883, 9.911, 0.986], [4.033, 5.845, 4.95], [4.016, 7.306, 6.819], [5.98, 8.664, 6.895], [6.01, 10.036, 4.949], [7.981, 11.395, 8.896], [7.912, 1.511, 10.983], [2.036, 2.891, 10.916], [1.998, 4.374, 8.893], [7.977, 11.402, 12.853], [7.901, 1.525, 14.706], [2.02, 2.864, 14.727], [2.102, 4.525, 12.851], [7.966, 5.833, 8.885], [8.003, 7.431, 10.85], [2.036, 8.679, 10.905], [2.113, 9.988, 8.905], [7.962, 5.853, 12.822], [8.006, 7.364, 14.837], [2.037, 8.579, 14.742], [2.003, 10.08, 12.86], [4.036, 11.395, 8.871], [4.106, 1.403, 10.838], [5.975, 2.891, 10.901], [6.003, 4.201, 8.907], [4.037, 11.386, 12.8], [4.111, 1.475, 14.679], [5.981, 2.893, 14.714], [5.893, 4.341, 12.82], [4.042, 5.834, 8.905], [4.018, 7.309, 10.985], [5.978, 8.671, 10.907], [5.895, 9.937, 8.898], [4.038, 5.868, 12.873], [4.014, 7.232, 14.802], [5.977, 8.571, 14.775], [6.007, 10.025, 12.875], [7.989, 0.017, 16.697], [7.954, 1.325, 18.876], [2.034, 2.737, 18.944], [2.052, 4.207, 16.875], [7.987, -0.076, 20.982], [8.003, 1.404, 23.038], [2.028, 2.714, 23.049], [2.071, 4.106, 21.069], [7.988, 5.702, 16.702], [8.006, 6.91, 18.941], [2.039, 8.367, 18.845], [2.018, 9.781, 16.711], [7.984, 5.498, 21.02], [7.955, 6.985, 23.057], [2.053, 8.375, 23.0], [2.067, 9.829, 20.918], [4.028, 0.042, 16.72], [4.084, 1.256, 18.948], [5.995, 2.744, 18.832], [5.955, 4.073, 16.71], [4.023, -0.075, 20.982], [4.007, 1.312, 22.988], [5.976, 2.737, 23.015], [5.939, 4.017, 20.926], [4.027, 5.643, 16.766], [4.017, 6.79, 18.919], [5.976, 8.383, 18.92], [5.993, 9.737, 16.759], [4.032, 5.521, 20.996], [4.087, 6.86, 23.038], [5.982, 8.375, 23.029], [5.937, 9.773, 21.036], [7.991, -0.068, 25.1], [7.95, 1.356, 27.187], [2.042, 2.752, 27.172], [2.072, 4.102, 25.039], [7.996, -0.081, 29.268], [8.002, 1.373, 31.361], [2.028, 2.706, 31.317], [2.076, 4.077, 29.322], [7.983, 5.51, 25.113], [8.01, 6.888, 27.23], [2.042, 8.367, 27.217], [2.014, 9.772, 25.113], [7.992, 5.491, 29.337], [7.969, 7.073, 31.314], [2.055, 8.542, 31.474], [2.068, 9.84, 29.268], [4.031, -0.045, 25.132], [4.083, 1.261, 27.303], [5.983, 2.76, 27.2], [5.93, 4.019, 25.103], [4.02, -0.082, 29.338], [4.013, 1.234, 31.461], [5.982, 2.747, 31.39], [5.931, 4.013, 29.3], [4.027, 5.534, 25.093], [4.011, 6.775, 27.192], [5.973, 8.379, 27.202], [6.002, 9.71, 25.054], [4.021, 5.521, 29.285], [4.069, 6.963, 31.258], [5.977, 8.461, 31.334], [5.941, 9.79, 29.301]]}, "run_times": ["r²SCAN+rVV10 relaxation of a strained layer in VASP, 2 runs (32 atoms): 1,099 to 3,421 s each on 16 vCPUs (AMD EPYC, Intel Xeon).", "r²SCAN and HSE06 levels of a strained layer in VASP, 2 runs (32 atoms): 1,080 to 1,208 s each on 16 vCPUs (AMD EPYC).", "r²SCAN levels of a strained layer, without and with spin–orbit coupling, in VASP, 2 runs (32 atoms): 365 to 551 s each on 16 vCPUs (AMD EPYC).", "r²SCAN relaxation of the superlattice in VASP (128 atoms): 2,088 s on 60 vCPUs (AMD EPYC)."]}